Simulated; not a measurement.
{"subject": "Segregation of As in place of Si to the metastable form of the coincidence interface of C54 TiSi2(001) with N-terminated wurtzite AlN(000-1)", "series": ["Guests in place of Si at the metastable form of the coincidence interface of C54 TiSi2(001) with N-terminated wurtzite AlN(000-1), in which the guest changes", "As in place of Si at the interfaces of TiSi2 (C54), in which the other material or the faces that meet changes"], "method": "Plane-wave PAW r²SCAN, at a cutoff of 510 eV, with no spin–orbit coupling, zero-point energy or entropy. The periodic cell has 153 sites and one guest for every 0.79 nm² of the interface, 9.5 Å from its images. Its size is fixed, and its second interface, whose atoms are held, is 14.9 Å away across the TiSi2. The learned potential PET-MAD proposed forms at the interface from 76 starts. r²SCAN relaxed 10 of those forms, mostly the likeliest to be lowest. The perfect crystal, in a cell of 96 sites, was searched likewise. Throughout, the perfect crystal included, the guest replaces one Si atom. It may prefer another sort of site, which isn't compared here. A guest beside a vacancy wasn't tried, and a large one may lie lower there. Nor was it tried on the sites of the AlN or inside that, where it may lie lower. Relaxations ran to 0.015 eV/Å, looser than the program's default, on 6 k-points with a Gaussian smearing of 0.25 eV. Each energy is a single point on 31 k-points, at a smearing of 0.15 eV, with a search for lower electronic states, extrapolated to no smearing. In those the program solves a few k-points and interpolates to the rest, which isn't its default, and the search's trials take a coarser mesh. The other cells' meshes are about as dense. The other methods are such single points on r²SCAN's lowest structures, scaled to their own volume of TiSi2: PBEsol (480 eV, lengths × 0.996) and RPBE (480 eV, lengths × 1.0114). Neighbours are an element's atoms up to 1.25 times as far as its nearest. A segregation energy is a form's energy less that of the guest's lowest form in the perfect crystal, so a negative one means that the interface binds it. Whether the guest would dissolve or precipitate isn't tested.", "known_errors": "In our tests on 6 cases at interfaces, twice the area moved the lowest segregation energy by 0.04 eV on average (8% of the mean size, and at most 0.11 eV), and the change in the work of separation by 0.07 eV on average (8% of the mean size, and at most 0.18 eV). Harder searches on other potentials found a form over 0.05 eV lower, in the bulk or at the interface, in none of 20 random cases, and on the faces in 4 of 20. None of those tests had a compound wire or SiO2. ", "lab_check": "Too few measurements could be compared to pass or fail our segregation energies at interfaces. Against the only one, a loosely measured enthalpy at Al's interface with Al₂O₃, r²SCAN bound the guest too weakly, by 57% of the measured size.", "clean_interface": {"method": "r²SCAN", "surface_cells_of_wire_and_partner": [4, 9], "angle_between_their_shortest_lattice_vectors_deg": 0.1, "wire_strain_percent": 0, "partner_principal_strains_percent": [2.5, 1.9], "wire_thickness_A": 14.9, "partner_thickness_A": 10.2, "wire_atoms_in_a_full_layer": 12, "wire_atoms_added_at_the_interface": -3, "wires_outer_layers": [{"atoms": 9, "spacing_from_the_partners_first_layer_A": 1.87}], "pairs_across_the_interface": {"Si-Al": {"shortest_A": 2.66, "within_2.78_A": {"pairs_per_nm2": 3.8, "mean_A": 2.71}}, "Si-N": {"shortest_A": 1.8, "within_2.18_A": {"pairs_per_nm2": 7.6, "mean_A": 1.87}}, "Ti-Al": {"shortest_A": 2.87, "within_3.37_A": {"pairs_per_nm2": 10.2, "mean_A": 3.08}}, "Ti-N": {"shortest_A": 2.07, "within_2.77_A": {"pairs_per_nm2": 3.8, "mean_A": 2.09}}}, "work_of_separation_J_m2": 3.41, "parted_face": "The faces keep the interface's own arrangement or number of atoms, so they aren't both perfect.", "work_of_adhesion_against_a_perfect_face_J_m2": 3.21, "work_of_parting_one_layer_within_the_wire_J_m2": 2.77, "found_by": "learned potentials' searches over translations and the number of the wire's formula units, with the lowest forms relaxed in r²SCAN. The orientation and termination were chosen, and the interface was kept sharp."}, "doubts": ["Some of these results are doubtful; see the notes after them."], "in_the_perfect_crystal": [{"form": "in place of Si", "r²SCAN": {"site_without_the_guest": {"neighbours": "5 Si at a mean 2.66 Å and 5 Ti at a mean 2.67 Å", "Voronoi_volume_A3": 13.9}, "guest_to_neighbours_A": {"Ti": [2.54, 2.54, 2.72, 2.72, 2.78], "Si": [2.6, 2.6, 2.72, 2.88, 2.88, 3.21, 3.21, 3.22, 3.22]}, "guest_Voronoi_volume_A3": 14.4, "largest_move_of_the_host_A": 0.09, "guest_Bader_charge_e": -0.95}}], "at_the_interface": [{"form": "in place of Si, 3.2 Å from the plane", "such_places_per_nm2": 1.27, "r²SCAN": {"site_without_the_guest": {"neighbours": "6 Si at a mean 2.73 Å and 5 Ti at a mean 2.64 Å", "Voronoi_volume_A3": 13.7}, "guest_to_neighbours_A": {"Ti": [2.47, 2.55, 2.69, 2.73, 2.73], "Si": [2.49, 2.69, 2.82, 2.83, 2.95, 2.97]}, "guest_Voronoi_volume_A3": 14.2, "largest_move_of_the_host_A": 0.09, "guest_Bader_charge_e": -1.09, "segregation_energy_eV": -0.18}}, {"form": "in place of Si, 3.1 Å from the plane", "such_places_per_nm2": 1.27, "r²SCAN": {"site_without_the_guest": {"neighbours": "6 Si at a mean 2.74 Å and 5 Ti at a mean 2.67 Å", "Voronoi_volume_A3": 14.2}, "guest_to_neighbours_A": {"Ti": [2.48, 2.49, 2.76, 2.77, 2.82], "Si": [2.53, 2.58, 2.87, 2.88, 2.9, 3.1]}, "guest_Voronoi_volume_A3": 14.7, "largest_move_of_the_host_A": 0.12, "guest_Bader_charge_e": -0.97, "segregation_energy_eV": -0.14}}, {"form": "in place of Si, 3.1 Å from the plane", "such_places_per_nm2": 1.27, "r²SCAN": {"site_without_the_guest": {"neighbours": "5 Ti at a mean 2.65 Å and 6 Si at a mean 2.74 Å", "Voronoi_volume_A3": 14.0}, "guest_to_neighbours_A": {"Ti": [2.43, 2.49, 2.7, 2.79, 2.8], "Si": [2.57, 2.72, 2.75, 2.87, 2.9, 3.13, 3.18]}, "guest_Voronoi_volume_A3": 14.7, "largest_move_of_the_host_A": 0.17, "guest_Bader_charge_e": -1.02, "segregation_energy_eV": -0.06}}, {"form": "in place of Si, 3.1 Å from the plane (the tightest site)", "such_places_per_nm2": 1.27, "r²SCAN": {"site_without_the_guest": {"neighbours": "5 Si at a mean 2.71 Å and 6 Ti at a mean 2.63 Å", "Voronoi_volume_A3": 13.5}, "guest_to_neighbours_A": {"Ti": [2.52, 2.52, 2.6, 2.65, 2.72, 2.76], "Si": [2.57, 2.76, 2.77, 2.84, 2.99, 3.17, 3.21]}, "guest_Voronoi_volume_A3": 13.9, "largest_move_of_the_host_A": 0.1, "guest_Bader_charge_e": -1.13, "segregation_energy_eV": -0.06}}, {"form": "in place of Si, 2.8 Å from the plane", "such_places_per_nm2": 1.27, "r²SCAN": {"site_without_the_guest": {"neighbours": "6 Si at a mean 2.69 Å and 4 Ti at a mean 2.74 Å", "Voronoi_volume_A3": 15.4}, "guest_to_neighbours_A": {"Si": [2.51, 2.69, 2.73, 2.85, 2.91], "Ti": [2.68, 2.69, 2.76, 2.76]}, "guest_Voronoi_volume_A3": 16.8, "largest_move_of_the_host_A": 0.45, "guest_Bader_charge_e": -0.83, "segregation_energy_eV": -0.03}}, {"form": "in place of Si, 3.0 Å from the plane", "such_places_per_nm2": 1.27, "r²SCAN": {"site_without_the_guest": {"neighbours": "5 Si at a mean 2.59 Å and 4 Ti at a mean 2.71 Å", "Voronoi_volume_A3": 14.9}, "guest_to_neighbours_A": {"Si": [2.4, 2.59, 2.66, 2.7], "Ti": [2.64, 2.66, 2.68, 2.83]}, "guest_Voronoi_volume_A3": 15.8, "largest_move_of_the_host_A": 0.15, "guest_Bader_charge_e": -0.99, "segregation_energy_eV": -0.03}}, {"form": "in place of Si, 1.0 Å from the plane (the roomiest site)", "such_places_per_nm2": 1.27, "r²SCAN": {"site_without_the_guest": {"neighbours": "1 N at a mean 1.86 Å and 2 Si at a mean 2.64 Å", "Voronoi_volume_A3": 17.3}, "guest_off_that_site_A": 0.5, "guest_to_neighbours_A": {"Si": [2.4, 2.51], "Ti": [2.58, 2.61], "N": [2.63], "Al": [3.25, 3.3, 3.55]}, "guest_Voronoi_volume_A3": 19.1, "largest_move_of_the_host_A": 0.43, "guest_Bader_charge_e": -0.75, "segregation_energy_eV": -0.03}}], "lowest_form": {"segregation_energy_eV": {"r²SCAN": -0.18, "PBEsol": -0.14, "RPBE": -0.16}, "agreement": "The methods agree on the sign. In r²SCAN, PBEsol and RPBE the interface binds the guest. They span 0.04 eV, or 22% of the largest."}, "cohesion": {"method": "The cell is parted between its two materials by 13 Å of vacuum, with a dipole correction, and relaxed. The change in the work of separation is the guest's energy on the faces less that in its lowest form at the interface (Rice and Wang's measure), so a positive one strengthens it and a negative one embrittles it. This is ideal brittle parting, with no plasticity, and it matters only as far as the guest gathers there. r²SCAN relaxed 8 of the potential's forms on the faces. The two materials stay joined at the cell's second interface.", "lab_check": "This sort missed its lab check, of the sign of a guest's effect on adhesion. With the guest in the lowest form that counted on either face, r²SCAN (in some cases r²SCAN+rVV10) had the right sign in 12 of 13 cases where it lowers a measured adhesion, and in 6 of 11 where it raises one (3 of 11 before we found values on oxides' faces unsound, and stopped counting them). With the guest kept on the wire's face those were 9 of 13 and 9 of 11. Most of the measurements are loose, and a bare face can be far more reactive than a real one.", "doubts": ["Some of these results are doubtful; see the notes after them."], "with_the_guest_on_the_face_of_the_wire": {"form": "in the outermost plane of the face of TiSi2, with one Si site left empty 2.6 Å away", "r²SCAN": {"site_without_the_guest": {"neighbours": "2 Si at a mean 2.34 Å and 3 Ti at a mean 2.75 Å"}, "guest_off_that_site_A": 2.65, "guest_to_neighbours_A": {"Si": [2.42], "Ti": [2.52, 2.53, 2.71]}, "largest_move_of_the_host_A": 0.65, "guest_Bader_charge_e": -1.14, "change_in_work_function_eV": 0.2, "segregation_energy_eV": -1.44}, "change_in_work_of_separation_eV_per_guest": {"r²SCAN": -1.26, "PBEsol": -1.05, "RPBE": -1.23}, "at_this_coverage": {"r²SCAN": {"J_m2": -0.26, "percent_of_the_clean_work": -7.5}}, "agreement": "The methods agree on the sign. In r²SCAN, PBEsol and RPBE it lowers the work of this parting, which may not be the easiest. They span 0.21 eV, or 17% of the largest."}, "with_the_guest_on_the_face_of_the_other_material": "No form there counted, so there's no value, though that parting may be the easier one.", "notes_on_the_results": {"doubts": ["In r²SCAN, PBEsol and RPBE, on the faces, the cell without the guest is magnetic, and the guest can change its moments.", "The clean TiSi2 parts more easily within itself, so this isn't where the joint would break, and its own atoms may also gain by staying on the other face.", "So its faces are metastable, and the value of a guest that disturbs them is unsure by up to about 0.4 eV."]}}, "structure": {"about": "The lowest form at the interface, relaxed in r²SCAN, in Å, from the guest outwards. The interface is normal to z.", "cell": [[9.515, 0.0, 0.0], [4.715, 8.265, 0.0], [0.858, 1.584, 25.104]], "atoms": "As 0.00 0.00 0.00; Ti 1.28 -0.73 -1.98; Si -1.21 0.72 -2.06; Ti -0.09 1.34 2.17; Si 0.95 -1.07 2.27; Ti -2.30 1.39 0.16; Ti 2.38 1.33 0.10; Ti -0.02 -2.71 0.30; Si 0.09 2.82 0.06; Si -1.49 -0.92 2.22; Si 2.48 -1.54 0.39; Si -2.46 -1.65 0.20; Si 1.21 2.07 -2.04; Si -1.19 -2.15 -1.98; Ti -3.51 -0.76 -2.01; Si 2.76 1.67 2.55; Si 1.25 -3.40 -2.00; Ti -1.21 3.43 -2.00; Si 3.65 0.67 -2.03; Ti -1.16 -0.72 -4.12; Si 1.25 0.66 -4.15; Si -1.42 3.56 2.18; N -0.37 1.32 4.22; N 1.23 -1.45 4.05; Ti 1.23 3.80 2.16; Si -3.57 2.01 -2.00; N -1.94 -1.38 3.97; Si 2.33 -4.04 0.14; Si -4.70 0.03 0.03; Si 2.42 4.08 0.03; Si -1.19 2.05 -4.16; Si 1.20 -2.11 -4.13; Al 1.16 0.38 4.72; Al -2.00 0.47 4.62; Al -0.38 -2.34 4.62; N 2.74 1.33 4.32; Si -3.50 -3.47 -2.04; Ti 3.61 3.40 -2.04; Si -3.52 0.67 -4.14; Si -1.10 -3.46 -4.14; Ti 1.21 3.40 -4.18; Ti 3.60 -0.72 -4.16; Ti -4.80 -2.85 0.20; Al -0.37 3.16 4.63; N -3.61 1.34 4.10; Si -5.05 -1.19 2.20; Si 4.89 2.81 0.11; Ti 5.24 1.33 2.09; Si 3.56 2.00 -4.17; Al 2.80 -2.40 4.56; Si -3.58 -2.12 -4.16; Si 3.98 3.75 2.32; N -1.98 4.04 3.95; N 1.20 4.14 4.20; Al -3.52 -2.32 4.60; Al 2.75 3.22 4.73; Si 0.06 -1.38 -6.23; Al 4.36 0.40 4.67; Ti 0.02 1.35 -6.26; Si -5.94 -2.13 -2.00; Si -2.38 -0.05 -6.26; N -5.15 -1.44 4.05; N 1.18 0.39 6.60; Si 2.37 -0.04 -6.31; N -1.99 0.41 6.53; N -0.38 -2.31 6.52; Si -2.33 2.73 -6.27; Al -0.40 1.34 7.10; Ti -2.33 -2.81 -6.26; N 4.35 4.11 4.12; Ti 2.41 -2.79 -6.27; Si 2.44 2.69 -6.31; N -0.41 3.18 6.55; Al 1.21 -1.43 7.13; N 2.79 -2.35 6.48; Al -1.96 -1.39 7.12; Si 0.02 -4.23 -6.23; Al 2.77 1.33 7.10; N -3.53 -2.29 6.51; N 2.78 3.19 6.61; N 4.36 0.40 6.57; Si -5.87 -3.44 -4.14; Si -4.68 -1.38 -6.30; Ti 5.96 3.41 -4.12; Ti 4.79 1.32 -6.29; Al -3.56 1.34 7.07; Al 5.95 3.16 4.60; Al 1.17 4.13 7.07; Si 0.01 -0.06 -8.37; Al -1.99 4.10 7.09; Ti 0.05 -2.80 -8.28; Si -2.34 -1.41 -8.38; Ti -2.36 1.34 -8.42; Si 0.06 2.73 -8.41; Al -5.14 -1.43 7.09; Si 2.48 -1.40 -8.42; Si -4.75 -4.18 -6.28; Ti 2.41 1.33 -8.53; N -0.40 1.34 9.03; N 1.21 -1.42 9.05; Al 4.37 4.12 7.09; N -1.95 -1.40 9.04; N 5.95 3.19 6.52; N 2.77 1.34 8.99; Si -2.36 -4.20 -8.38; Si 2.38 -4.19 -8.39; Al 1.20 0.43 9.60; Si 4.72 -0.06 -8.48; N -3.55 1.34 8.97; Al -1.98 0.44 9.61; Al -0.37 -2.33 9.63; N 1.17 4.12 8.97; Al -0.40 3.19 9.53; Ti -4.73 -2.80 -8.43; N -1.99 4.12 8.98; Si 4.81 2.73 -8.43; Al 2.80 -2.33 9.59; Al 2.76 3.19 9.47; N -5.14 -1.43 8.98; Al -3.55 -2.33 9.55; Al 4.37 0.42 9.49; Ti 1.18 -0.75 -10.49; Si -1.17 0.51 -10.52; Si -1.10 -2.14 -10.38; N 4.36 4.13 8.98; Si 1.02 2.05 -10.62; Si 1.13 -3.43 -10.49; Ti -1.21 3.41 -10.49; Ti -3.49 -0.76 -10.55; Si -3.50 2.07 -10.63; Si 3.55 0.68 -10.91; Si -3.38 -3.40 -10.51; Ti 3.56 3.45 -10.50; N 1.21 0.45 11.56; Al 5.95 3.19 9.50; N -1.99 0.44 11.57; N -0.38 -2.34 11.58; N -0.40 3.21 11.43; N 2.80 -2.33 11.49; N 2.76 3.20 11.34; N 4.37 0.42 11.36; Al -0.40 1.41 12.10; N -3.55 -2.33 11.45; Al 1.23 -1.40 12.15; Al -2.01 -1.42 12.12; Si -5.99 -2.21 -10.63; Al 2.87 1.42 11.99; Al -3.65 1.40 12.01; Al 1.21 4.09 11.97; Al -2.01 4.08 12.01; Al -5.13 -1.37 12.02; N 5.95 3.19 11.36; Al 4.35 4.00 11.99"}, "notes_on_the_results": {"doubts": ["The clean interface is only metastable. "]}, "run_times": ["relaxations with the learned potential PET-MAD, which propose the guest's sites, 3 runs (96 to 153 atoms): 63 to 336 s each on 16 vCPUs (AMD EPYC).", "r²SCAN relaxation, 15 runs (96 to 153 atoms): 71 to 847 s each on 8 vCPUs (AMD EPYC, Intel Xeon).", "r²SCAN single point, with a search for lower electronic states, in the DFT code, 2 runs (96 atoms): 318 to 757 s each on 8 vCPUs (AMD EPYC, Intel Xeon).", "PBEsol stresses of the perfect crystal, for its lattice, in the DFT code (6 atoms): 76 s on 16 vCPUs (AMD EPYC).", "PBEsol single point, with a search for lower electronic states, in the DFT code, 2 runs (96 atoms): 182 to 379 s each on 8 vCPUs (AMD EPYC, AMD EPYC 9755).", "RPBE stresses of the perfect crystal, for its lattice, in the DFT code (6 atoms): 59 s on 16 vCPUs (AMD EPYC).", "RPBE single point, with a search for lower electronic states, in the DFT code, 2 runs (96 atoms): 148 to 336 s each on 8 vCPUs (AMD EPYC, AMD EPYC 9755).", "r²SCAN single point, with a search for lower electronic states, in the DFT code, 8 runs (153 atoms): 459 to 2,160 s each on 16 vCPUs (AMD EPYC, Intel Xeon).", "PBEsol single point, with a search for lower electronic states, in the DFT code (153 atoms): 468 s on 16 vCPUs (AMD EPYC).", "PBEsol single point, with a search for lower electronic states, in the DFT code, 2 runs (153 atoms): 21 to 70 s each on one H200.", "RPBE single point, with a search for lower electronic states, in the DFT code (153 atoms): 531 s on 16 vCPUs (Intel Xeon).", "RPBE single point, with a search for lower electronic states, in the DFT code, 2 runs (153 atoms): 19 to 52 s each on one H200.", "r²SCAN relaxation (153 atoms): 28 s on one H200.", "r²SCAN relaxation, 11 runs (153 atoms): 484 to 2,148 s each on 16 vCPUs (AMD EPYC, Intel Xeon, Intel Xeon Platinum 8488C).", "r²SCAN single point, with a search for lower electronic states, in the DFT code (153 atoms): 115 s on one H200.", "r²SCAN relaxation, 3 runs (153 atoms): 28 to 44 s each on one H100.", "r²SCAN single point, with a search for lower electronic states, in the DFT code, 2 runs (153 atoms): 121 to 135 s each on one H100.", "PBEsol single point, with a search for lower electronic states, in the DFT code, 2 runs (153 atoms): 78 to 88 s each on one H100.", "RPBE single point, with a search for lower electronic states, in the DFT code, 2 runs (153 atoms): 62 to 71 s each on one H100."]}